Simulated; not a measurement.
{"formula": "K2LiReO4", "space_group": "I-4", "property": "spin–orbit splittings at the band edges", "method": {"name": "r²SCAN with spin–orbit coupling", "program": "dft", "known_error": "In our tests on 11 semiconductors with no atom heavier than tellurium, r²SCAN's split-off energies were typically 5% under the measured ones (in Carrier and Wei, arXiv:cond-mat/0403409), while its gaps are usually too narrow, and its spin splittings have had only one test against measurement (Sakano et al., arXiv:1205.3005)."}, "notes": ["The bands, and so the gap, were made self-consistent with spin–orbit coupling, with no atom moved.", "Coordinates of k are in the reciprocal axes of the conventional cell.", "The remaining notes are on the crystal's structure and ground state.", "The gap in r²SCAN is typically 20 to 30% too narrow, by our tests."], "structure": {"cell": {"a": 5.934, "c": 7.075}, "sites": [["K", "2a", 0, 0, 0], ["K", "2c", 0, 0.5, 0.25], ["Li", "2b", 0, 0, 0.5], ["Re", "2d", 0, 0.5, 0.75], ["O", "8g", 0.1279, 0.238, 0.6719]], "relaxed_in": "r²SCAN", "starting_structure": "a calculated one from the Alexandria database"}, "values": {"r²SCAN_gap_without_the_coupling_eV": 1.92, "r²SCAN_gap_with_the_coupling_eV": 1.82, "valence_top_at": "near k = (0.48, 0.49, 0.51)", "conduction_bottom_at": "near k = (0.27, 0.18, 0.02)", "valence_spin_splitting_meV": 2, "conduction_spin_splitting_meV": 270}, "ground_state": {"method": "r²SCAN", "program": "dft", "energy_above_hull_meV_per_atom": 71, "magnetic_order": "none"}, "notes_on_the_results": {"notes": ["Without the coupling, the conduction edge at Γ has three levels within 565 meV. With it, the second pair of levels there lies 551 meV higher than the first, and the third 773 meV higher. The closest fit to one threefold level has a split-off energy of 404 meV. That doesn't count as a value, since levels so far apart may be unrelated, and fit by chance.", "Without the coupling, the valence edge isn't a threefold level that lies clear of the other bands, so it gets no split-off energy.", "Spins at the valence edge: the band's two branches lie 2.0 meV apart. The edge is a valley away from the k-points at which time reversal makes them meet, so it has no linear coefficient. Of such points the band comes nearest to the edge at the zone-boundary point k = (0.5, 0, 0.5), 23 meV lower, near which its branches part by 2αk, with α of 0.09 eV Å roughly along [3 1 2], under 0.05 roughly along [2 2 −3], and next to nothing at right angles to both.", "Spins at the conduction edge: the band's two branches lie 269 meV apart. The edge is a valley away from the k-points at which time reversal makes them meet, so it has no linear coefficient. Of such points the band comes nearest to the edge at Γ, 65 meV higher, near which its branches part by 2αk, with α of 0.42 eV Å across [0 0 1] and next to nothing along it."]}, "run_times": {"this_property": ["r²SCAN+SOC single point with band energies (8 atoms, 72 k-points, with a search for the band edges over many further k-points): 16 s on 16 vCPUs (Intel Xeon)."]}}